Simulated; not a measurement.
{"formula": "Ni5Zn2Sn", "space_group": "I4/mmm", "property": "relaxed structure and formation energy", "method": {"name": "r²SCAN", "program": "dft", "known_error": "On alloys and other crystals with few anions or none in our tests, it missed measured formation enthalpies by 0.05 eV per atom and volumes by 1.5% on average. Its competing phases and elements may have used any of our builds. Put on one zero, their energies agreed within 0.13 meV per atom in nine of ten, but about one magnetic run in fifty ended in another state."}, "notes": ["A learned potential took the relaxation's first steps, and DFT finished it. No distortion of lower symmetry was looked for, except any that an order of spins or orbitals brings, so the crystal may be unstable against one.", "The values with spin–orbit coupling rest on a further run, with no atom moved. All the others leave it out.", "The hull is built from a list of measured and predicted phases of these elements, in the same method. Most of those were relaxed by a learned potential and then loosely by DFT, which in a few left the potential's cell as it was.", "In our tests the cohesive energies of 22 transition metals missed by 0.4 eV per atom on average, and a compound carries its elements' errors in proportion.", "The states at the Fermi level are averaged over about 0.1 eV.", "A label such as Ni1 counts that element's sites, in the structure's order.", "The formation energy is relative to ferromagnetic fcc Ni, hcp Zn and grey Sn.", "Our list of phases has no other structure of this formula, so none was compared.", "r²SCAN puts grey tin, the reference for Sn, about 0.1 eV per atom too far below white tin, the metal (against the real difference in Mehl et al., arXiv:2010.07168). So a metal's formation energy can be about 0.1 eV too high for each Sn atom, as our fit to measured intermetallics also finds, with a wide scatter. That changes its energy above the hull only where elemental Sn is a competing phase."], "values": {"formation_energy_eV_per_atom": -0.173, "energy_above_hull_meV_per_atom": 22, "cohesive_energy_eV_per_atom": 3.86, "band_gap_eV": 0.0, "states_at_fermi_level_per_eV_per_atom": 0.46, "unenhanced_sommerfeld_coefficient_mJ_per_K2_per_mol_of_atoms": 1.09, "density_g_per_cm3": 9.35, "volume_Å3_per_atom": 12.06, "magnetic_order": "none", "formation_energy_with_spin_orbit_eV_per_atom": -0.172, "band_gap_with_spin_orbit_eV": 0.0, "states_at_fermi_level_with_spin_orbit_per_eV_per_atom": 0.47, "dimensions_of_bonding": 3, "is_polar": false, "nearest_neighbours_Å": {"Ni–Zn": 2.46, "Ni–Ni": 2.59, "Ni–Sn": 2.59}, "neighbours": {"Ni1": "8 Ni at 2.59 Å and 4 Sn at 2.67 Å [cuboctahedron]", "Ni2": "4 Zn (2 at 2.46 and 2 at 2.50 Å), 6 Ni (2 at 2.59 and 4 at 2.67 Å) and 2 Sn at 2.59 Å [cuboctahedron]", "Zn": "8 Ni (4 at 2.46 and 4 at 2.50 Å) and 4 Zn at 2.67 Å [cuboctahedron]", "Sn": "12 Ni (8 at 2.59 and 4 at 2.67 Å) [cuboctahedron]"}, "shortest_distances_of_other_pairs_Å": {"Zn–Sn": 3.41, "Sn–Sn": 3.78}, "lowest_mixture_of_other_formulas": [{"formula": "NiZn", "space_group": "P4/mmm", "share_of_atoms": 0.5, "formation_energy_eV_per_atom": -0.254, "structure_is_from": "the Materials Project"}, {"formula": "Ni3Sn2", "space_group": "Pnma", "share_of_atoms": 0.312, "formation_energy_eV_per_atom": -0.215, "structure_is_from": "the Materials Project"}, {"formula": "Ni", "share_of_atoms": 0.188}], "energy_above_that_mixture_meV_per_atom": 22}, "structure": {"cell": {"a": 3.778, "c": 13.522}, "sites": [["Ni", "2a", 0, 0, 0], ["Ni", "8g", 0, 0.5, 0.1312], ["Zn", "4e", 0, 0, 0.2475], ["Sn", "2b", 0, 0, 0.5]], "relaxed_in": "r²SCAN", "before_relaxation": {"source": "a calculated one from the Alexandria database", "space_group": "I4/mmm", "cell": {"a": 3.818, "c": 13.784}, "sites": [["Ni", "2a", 0, 0, 0], ["Ni", "8g", 0, 0.5, 0.1306], ["Zn", "4e", 0, 0, 0.2474], ["Sn", "2b", 0, 0, 0.5]]}}, "notes_on_the_results": {"notes": ["The relaxed crystal is itself among the listed phases, one from Alexandria.", "No lower state came from starting with parallel or opposed spins."]}, "run_times": {"relaxation_and_ground_state": ["The learned potential PET-OMat, first guess at the structure, which DFT may not use (8 atoms): 10 s on 4 vCPUs (AMD EPYC).", "r²SCAN single point, 9 runs: from 6 s (8 atoms, 392 k-points, light settings) to 25 s (16 atoms, 196 k-points, spin-polarised, light settings) on 4 vCPUs (AMD EPYC), summing to 1.8 min.", "r²SCAN single point, 2 runs (16 atoms, spin-polarised, light settings): 14 s (200 k-points) and 23 s (288 k-points) on 16 vCPUs (AMD EPYC).", "r²SCAN relaxation (8 atoms, 400 k-points, 6 steps): 12 s on 4 vCPUs (AMD EPYC).", "r²SCAN relaxation (8 atoms, 972 k-points, 4 steps): 12 s on 16 vCPUs (AMD EPYC).", "r²SCAN single point with band energies (8 atoms, 512 k-points, bands at 210 k-points): 21 s on 4 vCPUs (AMD EPYC).", "r²SCAN single point with density of states (8 atoms, 243 k-points, 1,944-point k-mesh for the density of states): 15 s on 4 vCPUs (AMD EPYC).", "r²SCAN+SOC single point with density of states (8 atoms, 243 k-points, 1,944-point k-mesh for the density of states): 16 s on 16 vCPUs (AMD EPYC).", "Together these used 28 vCPU-minutes."]}}